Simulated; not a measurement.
{"property": "adsorption energy", "adsorbate": "F2", "adsorbate_name": "fluorine", "adsorbate_formula": "F2", "surface": "bare θ-TaN(0001), ending in Ta", "series": ["Adsorption of fluorinating gases on bare θ-TaN(0001), ending in Ta, changing the gas"], "definition": "The energy of the slab with one adsorbate, less those of the relaxed clean slab and the free adsorbate, so that a negative one means binding. It has no zero-point, thermal or spin–orbit term.", "method": "Plane-wave PAW DFT, with a dipole correction and Gaussian smearing of 0.2 eV, extrapolated to none. r²SCAN+rVV10 relaxed the slabs at a cutoff of 570 eV with a shifted 2×2 mesh, and their energies are single points with a shifted 3×3 mesh. rev-vdW-DF2, vdW-DF2 and RPBE each relaxed the lowest structure and its references again, with no search of its own (so a looser form may be lower in it) and with the slab scaled to its own lattice, at 510 eV (570 for vdW-DF2). The free adsorbate is in a box, at Γ with 0.01 eV of smearing. The DFT code's cutoffs are the middle of a smooth edge, and its single points have its search for lower electronic states. The slab's runs have no spin.", "slab": "The slab was cut from the bulk crystal, with 7 atomic layers, and Ta outermost on both sides. The lowest 3 are held at the bulk's places. Its cell has 48 Ta and 36 N, and one adsorbate on one side, which is 1.12 per nm².", "search": "The learned potential PET-MAD with D3 and another learned potential proposed poses from 208 starts and 24 further moves. DFT took a few steps in 6 trials, and went on to relax 2. The search was for the whole molecule, and didn't look for its reactions, whose products may lie much lower. Starts were put in contact, so a barrier may lie between the gas and a structure here.", "known_errors": "Against 5 measured energies of small molecules on RuO₂, IrO₂ and TiN, r²SCAN+rVV10 failed our check. It missed them by 0.47 eV on average (41% of their mean), mostly binding too strongly. The other methods' errors in the energies were 31% in rev-vdW-DF2, 17% in vdW-DF2 and 36% in RPBE. None of those adsorbates split or took the slab's atoms. Against the RPA on its own structures, on Cu, Ru, Mo and TiN, r²SCAN+rVV10 bound molecules more strongly by 0.42 eV on average (44%, in 38 cases), and atoms and radicals by 0.45 eV (12%, in 17). rev-vdW-DF2 did so by 21% and 13%. In 70 random cases, two searches that were at least as thorough as this one differed by over 0.05 eV in five (by up to 1.2 eV, or about 50%), and in a sixth only one of them found a minimum with the molecule whole. So a lower structure is missed in a few per cent or more. In 25 cases, 1.3 to 2 times the area moved the energy by 0.02 eV on average (1%), and 0.19 at most. On ten metallic faces two more held layers moved CO's and O's energies by 0.06 eV on average (2%), and by 0.13 at most.", "notes": ["θ-TaN has the structure of WC, and isn't the usual hexagonal phase, ε. Barrier films are mostly cubic or amorphous.", "The energies here count from a higher, metastable form."], "outcome": "No start stayed whole when DFT relaxed it, even one that began with no bond to the surface, so there is no value for the whole adsorbate. The rest is for the lowest product of those starts or of the same at other sites, which needn't be the lowest that there is.", "energy_of_that_product_eV": {"r²SCAN+rVV10": -10.59, "rev-vdW-DF2": -9.77, "vdW-DF2": -9.79, "RPBE": -8.98}, "agreement": "The 4 functionals agree on the sign. They span 1.61 eV, or 15% of r²SCAN+rVV10's value.", "in_r²SCAN+rVV10": {"geometry": {"about": "A bond here is a distance within 0.4 Å of the sum of two covalent radii, or 0.3 Å with H.", "binding": "It is split into 2 × F (bonded to the surface's Ta). Within the adsorbate 1 F–F bond opened.", "bonds_to_the_surface": {"adsorbate F to surface Ta (which had 3 N among its neighbours)": {"ang": [2.17, 2.17, 2.19, 2.19, 2.23, 2.23], "bond_index_ICOBI": [0.3, 0.3, 0.29, 0.29, 0.27, 0.26]}}, "height_of_its_lowest_F_over_the_outermost_Ta_ang": 1.35, "largest_move_in_the_slab_but_for_H_ang": {"Ta": 0.05}, "shortest_distance_to_its_periodic_images_ang": 7.8}, "rVV10's_term_within_the_whole_eV": -0.19, "bader_charges_e": {"net_on_the_adsorbate's_atoms": -1.53, "at_its_closest_bonds_before_and_after": {"adsorbate F": [0.0, -0.77], "surface Ta (which had 3 N among its neighbours)": [0.79, 1.0]}}, "dipole_of_the_free_adsorbate_debye": 0.0, "work_function_clean_and_covered_eV": [5.23, 5.0], "d_band_centre_of_the_clean_site_from_the_fermi_level_eV": {"Ta": 1.42}, "other_relaxed_structures": [{"binding": "It is split into 2 × F (bonded to the surface's Ta). Within the adsorbate 1 F–F bond opened.", "energy_from_the_same_zero_eV": -9.47}], "structure": {"about": "In Å, from the slab's nearest atom, with z along the outward normal.", "cell_ang": [[10.15, 0.0, 0.0], [-5.075, 8.79, 0.0], [0.0, 0.0, 26.0]], "adsorbate": ["F 0.81 1.49 1.35", "F -1.68 2.93 1.35"], "nearest_atoms_of_the_slab": ["Ta 0.00 0.00 0.00", "Ta -2.57 1.48 0.00", "Ta 0.04 3.03 0.00", "Ta 2.58 1.51 0.00", "Ta -2.54 4.47 0.00", "N 0.86 1.52 -1.43", "N -1.68 2.99 -1.43", "Ta 2.57 -1.45 0.00", "Ta -5.10 2.98 0.00", "Ta 0.03 5.93 -0.01", "Ta 2.56 4.47 -0.01"]}}, "as_the_other_functionals_relaxed_it": {"rev-vdW-DF2": {"lattice_longer_by_percent": 0.3, "bond_from_its_F_to_Ta_ang": 2.19}, "vdW-DF2": {"lattice_longer_by_percent": 2.7, "bond_from_its_F_to_Ta_ang": 2.24}, "RPBE": {"lattice_longer_by_percent": 1.2, "bond_from_its_F_to_Ta_ang": 2.22}}, "orbital_levels_from_the_vacuum_eV": {"about": "An empty level within 1.2 eV of the vacuum is left out.", "r²SCAN+rVV10": {"free_adsorbate": {"highest_filled": -9.88, "lowest_empty": -5.14}}}, "runs_below": "They are those on the slab with its adsorbate, and any that ran out of memory. The references' had like inputs, and are left out with their warnings. The first steps were stopped after six on purpose, which the DFT code can call a failure.", "run_times": ["relaxations with a learned potential, and not DFT (86 atoms): 21 s on one shared H100.", "search for poses with the learned potential PET-MAD-S 1.6.0 and D3 (86 atoms): 708 s on 16 vCPUs (AMD EPYC).", "r²SCAN+rVV10 first steps from several poses in the DFT code, 2 runs (86 atoms): 520 to 702 s each on 8 vCPUs (AMD EPYC, Intel Xeon).", "r²SCAN+rVV10 relaxation, 2 runs (86 atoms): 188 to 2,452 s each on 8 vCPUs (AMD EPYC, Intel Xeon).", "run in the DFT code that needed more memory, 2 runs: 405 to 2,098 s each on 8 vCPUs (AMD EPYC, Intel Xeon).", "r²SCAN+rVV10 single point (86 atoms): 321 s on 16 vCPUs (AMD EPYC).", "r²SCAN+rVV10 single point (86 atoms): 1,165 s on 8 vCPUs (Intel Xeon).", "rev-vdW-DF2 relaxation (86 atoms): 127 s on 8 vCPUs (AMD EPYC).", "rev-vdW-DF2 single point (86 atoms): 297 s on 8 vCPUs (Intel Xeon).", "vdW-DF2 relaxation (86 atoms): 245 s on 8 vCPUs (AMD EPYC).", "vdW-DF2 single point (86 atoms): 904 s on 8 vCPUs (Intel Xeon).", "RPBE relaxation (86 atoms): 183 s on 8 vCPUs (Intel Xeon).", "RPBE single point (86 atoms): 194 s on 8 vCPUs (Intel Xeon)."]}